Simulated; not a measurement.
{"formula": "KNa2TlCl4", "space_group": "P2/m", "property": "band gap", "method": {"name": "HSE06, without phonons or spin–orbit coupling, but for the values that name the coupling", "program": "dft", "known_error": "In our tests on ten halides of Tl or Pb, HSE06 without spin–orbit coupling missed the measured gap by 0.3 eV on average, either way."}, "notes": ["The change that spin–orbit coupling makes to the gap is from HSE06 made self-consistent with it.", "In our tests on five halides of Tl or Pb, HSE06's gap with the coupling was 0.4 to 1.0 eV narrower than the measured one.", "Coordinates of k are in the reciprocal axes of the conventional cell."], "structure": {"cell": {"a": 7.165, "b": 4.131, "c": 7.454, "beta": 108.63}, "sites": [["K", "1a", 0, 0, 0], ["Na", "1f", 0, 0.5, 0.5], ["Na", "1g", 0.5, 0, 0.5], ["Tl", "1e", 0.5, 0.5, 0], ["Cl", "2m", 0.2335, 0, 0.7133], ["Cl", "2n", 0.2566, 0.5, 0.2819]], "relaxed_in": "r²SCAN+rVV10", "starting_structure": "a calculated one from the Alexandria database"}, "values": {"band_gap_eV": 4.5, "gap_type": "indirect", "valence_top_at": "zone-boundary point k = (0, 0, 0.5)", "conduction_bottom_at": "zone-boundary point k = (0.5, 0.5, −0.5)", "least_direct_gap_eV": 4.83, "least_direct_gap_at": "zone-boundary point k = (0, 0.5, 0)", "band_gap_with_spin_orbit_eV": 4.26, "least_direct_gap_with_spin_orbit_eV": 4.59}, "ground_state": {"method": "r²SCAN+rVV10", "program": "dft", "energy_above_hull_meV_per_atom": 28, "band_gap_eV": 3.9, "band_gap_with_spin_orbit_eV": 3.65, "magnetic_order": "none"}, "run_times": {"this_property": ["HSE06 single point with band energies (8 atoms, 45 k-points, bands at 8 k-points): 13 s on 16 vCPUs (Intel Xeon).", "HSE06 single point (8 atoms, 16 k-points): 8 s on 16 vCPUs (Intel Xeon).", "HSE06+SOC single point (8 atoms, 16 k-points): 37 s on 16 vCPUs (Intel Xeon).", "Together these used 15 vCPU-minutes."]}}